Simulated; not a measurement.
{"formula": "Se0.75Fe0.25O2", "space_group": "P4_2/mbc", "property": "random alloy", "of": {"alloy": "Se1-xFexO2", "x": 0.25}, "method": {"name": "r²SCAN+rVV10 on a special quasirandom cell of 48 atoms, at 0 K and without the entropy of mixing; the gap is HSE06's without spin–orbit coupling, from that cell's highest filled level to its lowest empty one", "program": "The DFT code, and icet 4.0 for the arrangement", "known_error": "In our tests on 44 magnetic insulators of 3d metals, HSE06 missed the measured gap, mostly an edge of absorption, by 0.7 eV on average, and was usually too wide."}, "notes": ["The gap is that of one small arrangement, whose outermost levels may lie on a few atoms, so it can differ in a larger cell.", "Without a U, r²SCAN's gap in a compound with moments on an open d shell can be several times too narrow, or missing.", "HSE06 can hold up the moments of an open d shell, and open a false gap in a compound that is really a metal, or make a real gap far too wide.", "r²SCAN+rVV10 can choose the wrong magnetic order for an end member, or give one to a crystal that really has none.", "The cell holds only 4 Fe atoms, so it is a rough stand-in for a random alloy.", "The distances are means over each shared site's 3 nearest atoms in the structure that is given, and leave out any bond that the cell has formed since."], "caution": "Some of these results are doubtful; see the notes after them.", "structure": {"cell": {"a": 7.998, "c": 5.437}, "sites": [[{"Se": 0.75, "Fe": 0.25}, "8h", 0.1349, 0.2126, 0], ["O", "8g", 0.366, 0.866, 0.25], ["O", "8h", 0.0699, 0.8156, 0]], "relaxed_in": "r²SCAN+rVV10", "starting_structure": "one between the relaxed SeO2 and FeO2, both begun in the structure of SeO2, which is a measured one from the Crystallography Open Database"}, "values": {"band_gap_eV": 1.48, "mixing_energy_meV_per_atom": 106.5, "interaction_parameter_eV_per_shared_site": 1.703, "formation_energy_eV_per_atom": -0.822, "net_spin_moment_μB_per_atom": null, "mean_sizes_of_spin_moments_in_atomic_spheres_μB": {"Fe": 2.83}, "density_g_per_cm3": 4.07, "volume_Å3_per_atom": 14.3, "volume_above_vegards_law_percent": 7.6, "mean_lengths_of_the_given_structures_bonds_Å": {"Se–O": 1.84, "Fe–O": 1.85}}, "ground_state": {"method": "r²SCAN+rVV10", "program": "dft", "energy_above_hull_meV_per_atom": 131}, "notes_on_the_results": {"notes": ["Those differ slightly, which adds to the error of any difference between the runs, and can by itself fail a check.", "The cell didn't keep the structure that is given, since its atoms moved up to 1.6 Å from their sites, the atoms of one kind of site moved 0.96 Å together and it was strained by 8%, so its values are those of a distorted form.", "FeO2 relaxes far from this structure, into space group P4_2/mnm, and the mixing energy and Vegard's law are taken from that form.", "Among measured and predicted phases the hull is of Fe2(SeO3)3 (P6_3/m), SeO2 (P4_2/mbc) and Fe2(SeO4)3 (P2_1/c), and lies 25 meV per atom below those end members.", "The cell's spins were started in the ferrimagnetic order that was found for FeO2. No other start was tried, so a lower state may exist, and a real alloy's spins may be disordered. The mixing energy is taken from each end member's own lowest state, which for SeO2 has no moments.", "The cell's net moment of 0.04 μB per atom doesn't count as a value, since it depends on how this one arrangement shares the atoms between the two directions of spin.", "The structure is the supercell's average, in SeO2's symmetry, and the atoms lie up to 1.64 Å from its sites. A learned potential took the relaxation's first steps, and DFT finished it.", "The formation energy is relative to trigonal Se, ferromagnetic bcc Fe and O₂ molecules.", "Another structure of this formula, one from the Materials Project in space group P2_1/c, lies 86 meV per atom below the crystal. That structure has a formation energy of −0.908 eV per atom and 13.7 Å³ per atom, and is listed with 48 atoms in its primitive cell. On its own mesh of k-points, that structure's gap is 0.7 eV in r²SCAN+rVV10 (a full calculation may find another magnetic order, and a gap that differs by about 1 eV). The Materials Project or the COD lists a sample in that space group."]}, "run_times": {"this_property": ["r²SCAN+rVV10 single point (24 atoms, 24 k-points, spin-polarised): 12 s on 4 vCPUs (AMD EPYC 9R45).", "r²SCAN+rVV10 relaxation (24 atoms, 24 k-points, 10 steps): 58 s on 4 vCPUs (Intel Xeon Platinum 8259CL).", "r²SCAN+rVV10 relaxation (24 atoms, 128 k-points, 2 steps): 3 s on one H100 GPU.", "r²SCAN+rVV10 single point with band energies, 2 runs (24 atoms, 24 k-points): 9 s (bands at 38 k-points) and 16 s (bands at 18 k-points) on 16 vCPUs (Intel Xeon).", "The learned potential PET-OMat, first guess at the structure, which DFT may not use (24 atoms): 19 s on 4 vCPUs (AMD EPYC).", "r²SCAN+rVV10 single point, 5 runs (24 atoms): from 9 s (54 k-points, light settings) to 24 s (36 k-points, spin-polarised) on 4 vCPUs (AMD EPYC), summing to 80 s.", "r²SCAN+rVV10 single point, 119 runs (spin-polarised): from 7 s (24 atoms, 54 k-points, light settings) to 1.9 min (48 atoms, 4×4×4 k-mesh) on 16 vCPUs (AMD EPYC), summing to 33 min.", "r²SCAN+rVV10 relaxation, 38 runs (spin-polarised): from 10 s (24 atoms, 54 k-points, 2 steps) to 4.1 min (24 atoms, 108 k-points, 24 steps) on 16 vCPUs (AMD EPYC), summing to 41 min.", "r²SCAN+rVV10 relaxation, with its SCF unconverged, 2 runs (24 atoms, 150 k-points, spin-polarised): 5.8 to 8.2 min each on 16 vCPUs (AMD EPYC).", "r²SCAN+rVV10 relaxation, 2 runs (24 atoms, 150 k-points, spin-polarised, 40 steps): 75 to 90 min each on 32 vCPUs (AMD EPYC).", "r²SCAN+rVV10 single point (24 atoms, 36 k-points, spin-polarised): 4.7 min on 16 vCPUs (AMD EPYC).", "r²SCAN+rVV10 single point with band energies, 6 runs (spin-polarised): from 25 s (24 atoms, 160 k-points, bands at 25 k-points) to 3.4 min (48 atoms, 4×4×4 k-mesh, bands at 124 k-points) on 16 vCPUs (AMD EPYC), summing to 10 min.", "The learned potential PET-OMat, relaxations of the shaken end members, with the choice of their supercell (48 atoms): 37 s on 4 vCPUs (AMD EPYC).", "icet and the learned potential PET-OMat, search for a special quasirandom structure, and its relaxation to start DFT from (48 atoms): 1.8 min on 4 vCPUs (AMD EPYC).", "r²SCAN+rVV10 relaxation, unconverged, 5 runs (48 atoms, 36 k-points, spin-polarised, 6 steps): 2.4 to 8.4 min each on 16 vCPUs, summing to 19 min.", "HSE06 single point with band energies (48 atoms, 12 k-points, bands at 1 k-point, spin-polarised): 1.9 min on 32 vCPUs (AMD EPYC).", "Together these used 122 vCPU-hours and 3 s of an H100.", "Its runs, timed or not, include those on its pure end members."]}}